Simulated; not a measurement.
{"formula": "PbBi2Nb2O9", "space_group": "I4/mmm", "property": "electronic permittivity and Born charges", "method": {"name": "HSE06 perturbation theory, with the ions held, on the structure from r²SCAN", "program": "dft", "known_error": "In our tests of HSE06 on 19 crystals without moments, the electronic permittivity was typically 2% from the measured one, and at worst 35% too low."}, "notes": ["The indices and the reflectance, at normal incidence, hold well below the gap and above the vibrations, and the polarisability is by Clausius and Mossotti's relation. A single permittivity is a mean over directions, and the single index and the reflectance follow from the mean electronic permittivity. The principal indices are listed lowest first, and the birefringence is their spread.", "Tensors have x along a and y in the plane of a and b, and a Born tensor is that of the atom at its site's listed position, with a row for each direction of the field. An element's sites are numbered in the structure's order.", "The values leave out spin–orbit coupling.", "The remaining notes are on the crystal's structure and ground state.", "A real form can lie above another if it is made at high pressure or temperature. DFT can also misrank two forms, as r²SCAN puts rutile above anatase, and hcp Co above bcc.", "The gap in r²SCAN is typically 20 to 30% too narrow, by our tests."], "caution": "Some of these results are doubtful; see the notes after them.", "structure": {"cell": {"a": 3.917, "c": 24.678}, "sites": [["Pb", "2a", 0, 0, 0], ["Bi", "4e", 0, 0, 0.2007], ["Nb", "4e", 0, 0, 0.4119], ["O", "2b", 0, 0, 0.5], ["O", "4d", 0, 0.5, 0.25], ["O", "4e", 0, 0, 0.3363], ["O", "8g", 0, 0.5, 0.0803]], "relaxed_in": "r²SCAN", "starting_structure": "a calculated one from the Materials Project"}, "values": {"electronic_permittivity": 5.97, "refractive_index": 2.44, "principal_refractive_indices": [2.361, 2.484, 2.484], "birefringence": 0.123, "reflectance_below_the_gap": 0.176, "electronic_polarisability_Å3_per_formula_unit": 28.2, "electronic_permittivity_tensor": [[6.17, 0, 0], [0, 6.17, 0], [0, 0, 5.58]], "born_charges_e": [{"site": "Pb", "mean": 3.69, "tensor": [[3.93, 0, 0], [0, 3.93, 0], [0, 0, 3.23]]}, {"site": "Bi", "mean": 4.81, "tensor": [[5.17, 0, 0], [0, 5.17, 0], [0, 0, 4.07]]}, {"site": "Nb", "mean": 7.99, "tensor": [[8.26, 0, 0], [0, 8.26, 0], [0, 0, 7.45]]}, {"site": "O1", "mean": -3.45, "tensor": [[-2.88, 0, 0], [0, -2.88, 0], [0, 0, -4.6]]}, {"site": "O2", "mean": -2.97, "tensor": [[-3.22, 0, 0], [0, -3.22, 0], [0, 0, -2.46]]}, {"site": "O3", "mean": -3.05, "tensor": [[-2.25, 0, 0], [0, -2.25, 0], [0, 0, -4.67]]}, {"site": "O4", "mean": -3.45, "tensor": [[-6.54, 0, 0], [0, -1.96, 0], [0, 0, -1.86]]}]}, "ground_state": {"method": "r²SCAN", "program": "dft", "energy_above_hull_meV_per_atom": 29, "magnetic_order": "none"}, "notes_on_the_results": {"notes": ["The structure's stability wasn't tested in HSE06. In r²SCAN a vibration at Γ is imaginary, at 122i cm⁻¹.", "The remaining notes are on the crystal's structure and ground state.", "Another structure of this formula, one from the Materials Project in space group Cmc2_1, lies 29 meV per atom below the crystal."]}, "run_times": {"this_property": ["HSE06 single point (14 atoms, 25 k-points): 9 s on 16 vCPUs (Intel Xeon).", "HSE06 DFPT permittivity and Born charges with their ground state (14 atoms, 25 k-points, further k-points of its own for the field's response): 62 s on 16 vCPUs (Intel Xeon).", "Together these used 19 vCPU-minutes."]}}